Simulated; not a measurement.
{"formula": "La3PdZn2", "space_group": "P4/mmm", "property": "plasma frequency and Fermi velocity", "method": {"name": "r²SCAN", "program": "The DFT code and BoltzTraP2 26.3.1", "known_error": "In our tests on 28 metals, its plasma frequencies missed the measured ones by 13% in the median and were mostly too high, most of all in the magnets Fe and FeSn, at 1.7 and 2.6 times the measured."}, "notes": ["BoltzTraP2 interpolated the bands from 819 irreducible k-points. The sums over the Fermi surface are at 300 K, without spin–orbit coupling. The plasma frequency is Drude's, unscreened. All electrons are taken to have one mean free path λ, which isn't calculated. Correlations that make electrons heavier are left out.", "These are the figures of the magnetic order that is given, and can change much with that order."], "caution": "The crystal's structure or ground state is in some doubt; see the notes after the results.", "values": {"plasma_frequency_eV": 3.8, "rms_fermi_velocity_1e5_m_per_s": 4.36, "resistivity_times_mean_free_path_1e-16_ohm_m2": 16.2, "lowest_plasma_frequency_eV": 2.77, "highest_plasma_frequency_eV": 4.22, "resistivity_times_mean_free_path_along_best_axis_1e-16_ohm_m2": 13.6, "resistivity_times_mean_free_path_along_worst_axis_1e-16_ohm_m2": 26.5, "spin_polarisation_of_current_percent": -5}, "structure": {"cell": {"a": 3.752, "c": 11.024}, "sites": [["La", "1a", 0, 0, 0], ["La", "2g", 0, 0, 0.3397], ["Pd", "1d", 0.5, 0.5, 0.5], ["Zn", "2h", 0.5, 0.5, 0.1659]], "relaxed_in": "r²SCAN", "starting_structure": "a calculated one from the Alexandria database"}, "ground_state": {"method": "r²SCAN", "program": "dft", "energy_above_hull_meV_per_atom": 24, "magnetic_order": "ferromagnetic", "kind_of_order_is_decided_in_this_method": false}, "notes_on_the_results": {"notes": ["The plasma frequency is 4.22 eV in the ab plane and 2.77 along c, with a root mean square of 3.80.", "The resistivity times λ is 13.6 × 10⁻¹⁶ Ω m² in the ab plane and 26.5 along c, with a harmonic mean of 16.2.", "The mean plasma frequency is 2.62 eV for the majority spin and 2.75 eV for the minority spin, which add in squares. In these sums the two spins have 0.35 and 0.40 states per eV and atom, with root-mean-square velocities of 4.42 and 4.31 × 10⁵ m/s. With one relaxation time, the current's spin polarisation is 5%, in favour of the minority spin.", "The remaining notes are on the crystal's structure and ground state.", "The magnetic order is undecided, since the lowest states are too close to rank with confidence. DFT often gives a metal weak moments that the real one lacks, so this one's may not be real."]}, "run_times": {"this_property": ["r²SCAN single point with band energies, 7 runs (6 atoms, 588 k-points, spin-polarised): from 10 s (bands at 140 k-points) to 35 s (bands at 819 k-points) on 16 vCPUs (AMD EPYC), summing to 2.2 min.", "BoltzTraP2, band interpolation and Boltzmann transport, 4 runs (6 atoms): from 6 s (13 bands, 56 irreducible k-points) to 13 s (14 bands, 819 irreducible k-points) on 4 vCPUs (AMD EPYC), summing to 35 s.", "Together these used 38 vCPU-minutes."]}}